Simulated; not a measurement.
{"formula": "Ca2Pd", "space_group": "I4/mcm", "property": "orbital make-up of the electronic states", "method": {"name": "r²SCAN, with Löwdin's projections of the states", "program": "our DFT code", "known_error": "In our tests on 61 crystals, our DFT code and VASP agreed within 0.05 eV on a centre and 1 point on a share nine times in ten, but another choice of orbitals often changes a share by 10 to 60% of itself, and typically moves a centre by 0.1 eV, or by 0.3 for an early metal's d and 0.7 for a metal's p."}, "notes": ["Our DFT code projects the states on free atoms' orbitals, made orthogonal by Löwdin's method, and our own script averages over energy, so counts and shares are approximate.", "A shell's centre is the mean energy of the middle 80% of its filled states, over all its element's atoms, and its marks are the means around their 10% and 90% points. Its count includes its share of the bonds, so a formally empty shell has one too.", "Energies are from the Fermi level, and states are counted down to −12 eV. A shell may have gaps between its marks, so its centre is a mean and needn't be a level. Weight in a distant band can pull a mark far out, and the centre too.", "Densities of states are of both spins, and are converged to about 5%, except beside narrow peaks and in dips. Those at the Fermi level are averaged over about 0.1 eV, so beside a steep edge they take in its tail.", "The empty d shell of Ca is projected on for the shares, and not for the counts.", "The d shell of Ca is wide enough to take in part of the neighbours' states, so its weight at the Fermi level can be too high."], "caution": "Some of these results are doubtful; see the notes after them.", "values": {"filled_shells": {"Pd 4d": {"electrons_per_atom": 9.7, "centre_eV": -3.03, "lower_mark_eV": -3.5, "upper_mark_eV": -2.4}}, "states_at_the_fermi_level_per_eV_per_atom": 0.57, "mean_states_per_eV_per_atom_in_ranges_from_the_fermi_level": {"−1.5 to 0 eV": 0.44, "−0.3 to 0 eV": 0.41, "0 to 0.3 eV": 0.65, "0 to 1.5 eV": 0.97}, "shares_at_the_fermi_level_percent": {"Ca 3d": 54, "Pd 4d": 5, "the rest": 41}, "states_at_the_fermi_level_per_eV_per_atom_of_its_element": {"Ca 3d": 0.46, "Pd 4d": 0.094}}, "structure": {"cell": {"a": 7.202, "c": 6.33}, "sites": [["Ca", "8h", 0.1808, 0.6808, 0], ["Pd", "4a", 0, 0, 0.25]], "relaxed_in": "r²SCAN", "starting_structure": "a calculated one from the Alexandria database"}, "ground_state": {"method": "r²SCAN", "program": "our DFT code", "energy_above_hull_meV_per_atom": 33, "magnetic_order": "none"}, "notes_on_the_results": {"notes": ["Within 1.5 eV of the Fermi level the density of states, per eV and atom and averaged over about 0.1 eV, is highest (1.39) at +1.05 eV. Within 1.5 eV of the Fermi level it is lowest (0.35) at −0.25 eV.", "The rest of the states lies in shells that aren't named, such as most elements' outer s, or in no orbital, as between the atoms. At the Fermi level it is so large that the named shells are a poor description. Most metals' empty p shells aren't projected on, so their neighbours' counts and shares take in part of that weight."]}, "run_times": {"this_property": ["Our DFT code, r²SCAN single point with density of states, 2 runs (6 atoms, 8×8×8 k-mesh, 14×14×14 k-mesh for the density of states): 12 to 13 s each on 16 vCPUs (AMD EPYC).", "Of these, the runs added for the analysis of the shells (methods run: r²SCAN) used 3.5 vCPU-minutes.", "Of these, the runs added for the analysis of the Fermi level (methods run: r²SCAN) used 3.2 vCPU-minutes.", "A calculation may also rest on runs that weren't added for it."]}}